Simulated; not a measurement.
{"formula": "Sr5Rh2Sb", "space_group": "I4/mcm", "property": "electric field gradients and quadrupole couplings", "method": {"name": "r²SCAN", "program": "dft", "known_error": "These runs use the DFT code's usual PAW data, as the ground state did."}, "notes": ["The gradients are for atoms at rest. Vzz is the tensor's principal value of largest size. A coupling is the size of eQVzz/h, for the isotope's tabulated quadrupole moment Q (Stone, IAEA, INDC(NDS)-0833, 2021). A site's number counts its element's sites in the structure's order.", "Spin–orbit coupling is left out, which can move the gradients at and beside Sb. In our tests it moved some heavy elements' by next to nothing, and Bi's in Bi₂Se₃ by over half.", "The gradients are those of the magnetic state, whose order, uneven filling of the orbitals or slight distortion can give a site a gradient or an asymmetry that the structure's symmetry forbids. Where it makes a site's atoms differ, the largest is given. An NQR line leaves out the hyperfine field of that order, which would split it."], "caution": "Some of these results are doubtful; see the notes after them.", "values": {"sites": {"Sr1": {"Vzz_1e21_V_per_m2": 6.76, "asymmetry": 0.0, "isotope": "87Sr", "quadrupole_coupling_size_MHz": 49.9, "highest_NQR_line_MHz": 8.31}, "Sr2": {"Vzz_1e21_V_per_m2": -1.47, "asymmetry": 0.32, "isotope": "87Sr", "quadrupole_coupling_size_MHz": 10.8, "highest_NQR_line_MHz": 1.79}, "Rh": {"Vzz_1e21_V_per_m2": -2.64, "asymmetry": 0.18}, "Sb": {"Vzz_1e21_V_per_m2": 2.39, "asymmetry": 0.0, "Vzz_axis": "along c (towards a neighbouring Sr)", "isotope": "121Sb", "quadrupole_coupling_size_MHz": 31.3, "highest_NQR_line_MHz": 9.4}}}, "structure": {"cell": {"a": 8.182, "c": 15.162}, "sites": [["Sr", "4c", 0, 0, 0], ["Sr", "16l", 0.1713, 0.6713, 0.1333], ["Rh", "8h", 0.3852, 0.8852, 0], ["Sb", "4a", 0, 0, 0.25]], "relaxed_in": "r²SCAN", "starting_structure": "a guess, made by putting other elements into another crystal's structure, and relaxing or resizing it with learned potentials"}, "ground_state": {"method": "r²SCAN", "program": "dft", "energy_above_hull_meV_per_atom": 0, "magnetic_order": "ferromagnetic"}, "notes_on_the_results": {"notes": ["By Löwdin's projections in the DFT code, Sb's p orbital along the axis of Vzz holds 1.30 electrons, and the two across it 1.33 each on average. These counts move charge from anions to cations, so they compare only between sites with like neighbours, and to about 0.03 electron. In our tests an imbalance of under 0.2 electron followed the gradient poorly.", "At Sr1, Sr2 and Rh, a coarser mesh of k-points may change the gradient by up to a quarter, or by 0.04 × 10²¹ V/m² where it is small.", "The remaining notes are on the crystal's structure and ground state.", "DFT often gives a metal weak moments that the real one lacks, so this one's may not be real."]}, "run_times": {"this_property": ["r²SCAN single point with electric field gradients (16 atoms, 432 k-points, spin-polarised): 63 s on 16 vCPUs (Intel Xeon).", "r²SCAN single point with electric field gradients on a coarser k-mesh as a check (16 atoms, 200 k-points, spin-polarised): 2.9 min on 4 vCPUs (Intel Xeon).", "r²SCAN single point, 2 runs (16 atoms, 200 k-points, spin-polarised): 66 to 73 s each on 16 vCPUs (AMD EPYC).", "Together these used 65 vCPU-minutes."]}}